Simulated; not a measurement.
{"formula": "Ba5In4Te4S7", "space_group": "Imm2", "property": "relaxed structure and ground state", "method": {"name": "r²SCAN0", "program": "dft", "in_general": "The crystal is relaxed with density functional theory in a plane-wave PAW code, using r²SCAN0, a hybrid of r²SCAN with a quarter of exact exchange, with spin. DFT starts from a learned potential's guess (PET-MAD or PET-OMat) where that lies near the starting structure, and from the starting structure too where the guess goes far. A few collinear magnetic orders are tried wherever a moment survives, and the relaxation keeps the starting symmetry unless such an order lowers it. All this is at 0 K, for perfectly ordered crystals, without zero-point energy, spin–orbit coupling, a Hubbard U or long-range dispersion forces. Here r²SCAN relaxes each crystal first and searches its magnetic orders. r²SCAN0 then relaxes it again on a coarser k-mesh, and its energy is corrected to the usual mesh by the change that r²SCAN shows between the two. In HSE06, where we tested it, that leaves an error of about 2 meV per atom in an insulator, and up to 20 in a metal. Where both functionals give a crystal no moments and a gap of over 0.15 eV, and r²SCAN shows that the coarser mesh displaces its structure, that is corrected in the same way.", "caveats": ["Here k is in the reciprocal axes of the conventional cell. r²SCAN0 is meant for wide gaps. In our tests, those that it put under 5 eV were 0.8 eV too wide on average.", "Spin–orbit coupling, which is left out, may narrow this gap. In our tests on 257 tellurides, pooled over methods from PBE and r²SCAN to hybrids and G₀W₀, it took 0.2 eV off the gap in the median, and up to 0.6."]}, "structure": {"cell": {"a": 4.397, "b": 39.361, "c": 7.409}, "sites": [["Ba", "2a", 0, 0, 0], ["Ba", "4d", 0, 0.1134, 0.1496], ["Ba", "4d", 0, 0.1841, 0.6495], ["In", "4d", 0, 0.3022, 0.6281], ["In", "4d", 0, 0.4463, 0.0092], ["Te", "4d", 0, 0.0884, 0.648], ["Te", "4d", 0, 0.2398, 0.0665], ["S", "2b", 0, 0.5, 0.1812], ["S", "4d", 0, 0.3412, 0.8804], ["S", "4d", 0, 0.347, 0.3984], ["S", "4d", 0, 0.4478, 0.6781]], "relaxed_in": "r²SCAN0", "starting_structure": "a measured one from the Crystallography Open Database", "before_relaxation": {"space_group": "Imm2", "cell": {"a": 4.376, "b": 39.11, "c": 7.345}, "sites": [["Ba", "2a", 0, 0, 0], ["Ba", "4d", 0, 0.1141, 0.1521], ["Ba", "4d", 0, 0.1851, 0.652], ["In", "4d", 0, 0.3017, 0.6329], ["In", "4d", 0, 0.4457, 0.0138], ["Te", "4d", 0, 0.0891, 0.6554], ["Te", "4d", 0, 0.2405, 0.0737], ["S", "2b", 0, 0.5, 0.1836], ["S", "4d", 0, 0.3414, 0.8857], ["S", "4d", 0, 0.3464, 0.3995], ["S", "4d", 0, 0.4477, 0.6741]]}}, "values": {"volume_Å3_per_atom": 32.05, "density_g_per_cm3": 4.87, "formation_energy_eV_per_atom": -1.667, "band_gap_eV": 3.0, "least_direct_gap_eV": 3.0, "magnetic_order": "none"}, "measured": ["Measured at an unlisted temperature: a = 4.376 Å, b = 39.110 Å and c = 7.345 Å (Tan et al., Dalton Transactions, 2015; COD 7034476). The relaxed volume is 2.0% larger. In the measured cell, the relaxed fractional coordinates put every atom within 0.06 Å of its measured place."], "notes_on_the_results": {"notes": ["Relaxed Ba₅In₄Te₄S₇: space group Imm2, 20 atoms in the primitive cell, 32.05 Å³ per atom, 4.87 g/cm³", "Neighbours: Ba1 has 6 S (2 at 3.23 and 4 at 3.29 Å) and 2 Te at 4.35 Å. Ba2 has 6 S (2 at 3.27, 2 at 3.28 and 2 at 3.31 Å) and 2 Te at 3.82 and 3.84 Å. Ba3 has 4 S (2 at 3.12 and 2 at 3.13 Å) and 4 Te (2 at 3.76, 1 at 3.77 and 1 at 3.79 Å). In1 has 2 S at 2.42 and 2.45 Å (95° apart) and 2 Te at 2.79 Å [InS₂Te₂, with angles of 95, 104, 108 and 120°]. In2 has 2 S at 2.45 and 2.47 Å (120° apart) and 2 Te at 2.78 Å [InS₂Te₂ tetrahedron, angles 103 to 120°]. Te1 has 2 In at 2.78 Å (104° apart) and 4 Ba (3 at 3.77 to 3.84 and 1 at 4.35 Å). Te2 has 2 In at 2.79 Å (104° apart) and 3 Ba (2 at 3.76 and 1 at 3.79 Å). S1 has 2 In at 2.47 Å (118° apart) and 2 Ba at 3.23 Å. S2, S3 and S4 have 1 In at 2.42 to 2.45 Å and 4 Ba at 3.12 to 3.31 Å. The shortest Ba–In distance is 3.99 Å.", "Formation energy: −1.667 eV per atom, from bcc Ba (space group Im-3m), tetragonal In (space group I4/mmm), trigonal Te (space group P3_121) and orthorhombic S₈ (space group Fddd).", "Magnetism: no moments.", "r²SCAN had relaxed the crystal to 32.35 Å³ per atom.", "Band gap (r²SCAN0): 3.00 eV, direct, at Γ. The valence bands are as high at the zone-boundary point k = (0, 1, 0), to within 0.01 eV. Spin–orbit coupling, which is left out, may narrow this gap. In our tests on 257 tellurides, pooled over methods from PBE and r²SCAN to hybrids and G₀W₀, it took 0.2 eV off the gap in the median, and up to 0.6. On this structure r²SCAN's gap is 1.70 eV, and direct. Here k is in the reciprocal axes of the conventional cell. r²SCAN0 is meant for wide gaps. In our tests, those that it put under 5 eV were 0.8 eV too wide on average."]}, "run_times": {"this_calculation": ["r²SCAN single point, 2 runs (20 atoms, 15 k-points): 21 s and 45 s (spin-polarised) on 4 vCPUs.", "r²SCAN single point, 2 runs (20 atoms, 80 k-points): 12 to 30 s each on 16 vCPUs (AMD EPYC).", "r²SCAN relaxation (20 atoms, 15 k-points, 7 steps): 21 s on 16 vCPUs (Intel Xeon).", "r²SCAN0 relaxation (20 atoms, 15 k-points, 6 steps): 64 s on 32 vCPUs (AMD EPYC).", "r²SCAN single point with band energies (20 atoms, 36 k-points, bands at 38 k-points): 22 s on 16 vCPUs (AMD EPYC).", "r²SCAN single point with band energies (20 atoms, 36 k-points, bands at 8 k-points): 33 s on 4 vCPUs (Intel Xeon).", "r²SCAN0 single point with band energies (20 atoms, 36 k-points, bands at 1 k-point): 62 s on 32 vCPUs (AMD EPYC).", "Together these used 96 vCPU-minutes."]}}